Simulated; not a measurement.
{"formula": "BaSe2S", "space_group": "P-42_1m", "property": "band gap under pressure", "method": {"name": "r²SCAN+rVV10, from cells of slightly less and more volume with the shape and atoms relaxed, at 0 K", "program": "dft", "known_error": "In our tests of r²SCAN on nine mostly stiff crystals without moments, the gap's dE/d ln V was on average 1.0 eV from the measured one and its dE/dP 7 meV per GPa, though a soft crystal's error per GPa can be many times that."}, "notes": ["The remaining notes are on the crystal's structure and ground state.", "The gap in r²SCAN+rVV10 is typically 20 to 30% too narrow, by our tests."], "caution": "Some of these results are doubtful; see the notes after them.", "values": {"gap_slope_with_pressure_meV_per_GPa": 15.5, "gap_slope_with_log_volume_eV": -0.57, "least_direct_gap_slope_with_log_volume_eV": -1.06, "hydrostatic_bulk_modulus_GPa": 36.7}, "structure": {"cell": {"a": 7.139, "c": 4.301}, "sites": [["Ba", "2a", 0, 0, 0], ["Se", "4e", 0.1872, 0.6872, 0.4787], ["S", "2c", 0, 0.5, 0.1984]], "relaxed_in": "r²SCAN+rVV10", "starting_structure": "a calculated one from the Open Quantum Materials Database"}, "ground_state": {"method": "r²SCAN+rVV10", "program": "dft", "energy_above_hull_meV_per_atom": 52, "band_gap_eV": 1.29, "magnetic_order": "none"}, "notes_on_the_results": {"notes": ["With 2% less and more volume (steps of 0.02 in ln V), and the shape and atoms relaxed, the pressure changes by +0.77 and −0.70 GPa, which is a bulk modulus of 36.7 GPa. Each 1% of volume changes a by 0.31% and c by 0.38%.", "The r²SCAN+rVV10 gap changes by +12 meV when squeezed and by −10 meV when stretched, so dE/d ln V is −0.57 eV and dE/dP is 15.5 meV per GPa.", "The least direct gap changes by +23 meV when squeezed and by −20 meV when stretched, so its dE/d ln V is −1.06 eV and its dE/dP is 28.9 meV per GPa.", "A slope of under 1 eV in the volume is within the method's error, so even its sign is unsure."]}, "run_times": {"this_property": ["r²SCAN+rVV10 relaxation in a fixed cell, 5 runs (8 atoms, 180 k-points): from 9 s (1 step) to 17 s (4 steps) on 16 vCPUs (AMD EPYC), summing to 63 s.", "r²SCAN+rVV10 single point with band energies, 3 runs (8 atoms, 48 k-points, bands at 29 k-points): 14 to 17 s each on 4 vCPUs (AMD EPYC), summing to 46 s.", "Together these used 20 vCPU-minutes."]}}